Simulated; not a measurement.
{"material": "amorphous SiO₂/largely crystalline HfO₂ with an oxide layer of 50% Nb and 50% Tm, at 10.9×10¹⁴ cations/cm²", "family": "thinner and thicker dipole layers between amorphous silica and largely crystalline hafnia", "design": {"dopant": "Nb", "codopant": "Tm", "share": 50, "cations": 12}, "added_cations_1e14_per_cm2": {"Nb": 5.44, "Tm": 5.44}, "method": "Learned potentials made this structure. NEP89 quenched the two films, and PET-MAD relaxed them, and then, with every mass set to 25 u, melted the middle of the stack at 5000 K, held it at 3200 K for 4.5 ps, cooled it to 1400 K in 9 ps and then to 100 K, and relaxed it. r²SCAN in our DFT code at 500 eV (PAW, Γ point, dipole correction) then relaxed it for up to 12 steps, towards 0.12 eV/Å. Atoms tagged 0 stayed where the potentials put them, and those tagged 2 moved as one body. The undoped stacks' and crystalline oxides' values were calculated beforehand in our DFT code, with the same PAW files. A threshold shift is the vacuum step of a blank, which is the same stack with a layer of HfO₂, less this stack's. The learned potential is poor for open 4f shells, so it melted Lu in place of Tm, and only the DFT relaxation tells the two apart. There Tm is trivalent, with its 4f electrons held in the core, so their levels are left out of the gap. The blank's layer has as many cations as this one. What HSE06 adds to the blank is taken from a blank with eight. No cell was tested for whether bonds still join the silica to the hafnia.", "check_against_measurements": "At this dose the method failed its check. With La, Al and Y, mean shifts from the blank were 0.37 V off, where predicting no shift gives 0.29, though the three came out in the measured order. From the stack with no layer, which wasn't the check's zero, they were 0.20 V off. The measured values were interpolated or scaled from other doses, and the other elements and quantities are unchecked at this one. No measured shift was compared for Nb. No measured shift was compared for Tm.", "limits": "There is no silicon channel, gate metal or fixed charge, and the layer was put at the interface by hand. The potentials have no explicit long-range electrostatics. PET-MAD's energies favour large dipoles more than r²SCAN's do, so it probably exaggerates differences between layers. The slab's free faces can set its gap. The melt's height is fixed by an assumed volume for each oxide, which the added thickness mostly repeats.", "note": "This is one small glass. Its step scatters from glass to glass by 0.6 to 1.2 V, depending on the layer, so only the mean of many is a prediction. A state's shares are as our DFT code divides it among the atoms, and another division would give other shares.", "caution": "Some of these results are doubtful; see the notes after them.", "zero_of_the_shifts": "The blank only adds HfO₂ to HfO₂, which should shift nothing, yet its vacuum step lies 0.41 ± 0.05 V from that of the stack with no layer, for an unknown cause. So the zero of these shifts is unsure by about that much, and those from the blank were mostly more negative than the measured ones. This layer's mean shift is negative from the blank and positive from the stack with no layer, so the calculation doesn't show which way it moves a threshold.", "threshold_shift_of_all_cells_V": {"mean": -0.107, "standard_error": 0.078, "cells": 128, "mean_from_the_stack_with_no_layer": 0.303}, "r2SCAN": {"vacuum_step_hafnia_less_silica_eV": -1.794, "slab_gap_eV": 3.865, "highest_filled_state_shares": {"Si": 0.01, "O": 0.95, "Hf": 0.01, "Nb": 0.02, "Tm": 0.02}, "lowest_empty_state_shares": {"Si": 0.0, "O": 0.32, "Hf": 0.07, "Nb": 0.6, "Tm": 0.01}, "threshold_shift_V": 0.07, "largest_force_left_eV_per_angstrom": 0.116, "dopants": {"Nb": {"effective_coordination_number": 5.02, "oxygen_bond_angstrom": 1.941, "share_of_its_oxygens_on_Si": 0.14, "share_of_its_oxygens_on_Hf": 0.43}, "Tm": {"effective_coordination_number": 5.7, "oxygen_bond_angstrom": 2.23, "share_of_its_oxygens_on_Si": 0.17, "share_of_its_oxygens_on_Hf": 0.42}}, "Si_O_Si_bridges": 44, "oxygens_on_one_Si": 8, "O_O_bonds": 0}, "structure_from_the_learned_potentials": {"cell_angstrom": [10.5, 10.5, 31.0], "elements": "Si Si O O Si O O Si O Si Si Si O O O O Si Si O O O O Si O O O O O Si O Si O O O O O Si O Si O Si O O O O O O O O O Si O Si Si Si Si O Si O O O O O Si Si O O O O O O Si O O O O O O Hf O O O O O Hf O O Hf O Hf O O Hf O O O Hf Hf O Hf Hf O O Hf O O O O Hf Hf O Hf Hf Hf O O O O Hf O O O O O O O Hf O Hf Hf O O Hf O O O O Hf Hf Hf O Hf O O O Nb O Nb Tm O Tm O Nb O Nb O O O O O O Tm O O O O O Tm Tm O Nb O Tm O O O Nb O O O", "tags": "100111101110010111010010101001011010100111000111111010001110000100111010112212212112222221111121121222211212222121211112221111112122212121211122111111111111111111111111111111111111", "positions_angstrom": [[1.24, 4.887, 15.952], [10.06, 7.42, 6.381], [2.42, 7.739, 7.519], [3.799, 8.108, 9.862], [1.398, 3.77, 12.891], [0.793, 3.618, 9.52], [6.832, 3.86, 10.611], [6.4, 3.985, 6.927], [5.304, 10.118, 10.5], [0.812, 0.814, 12.086], [6.934, 4.272, 12.175], [7.18, 6.887, 6.074], [9.618, 8.591, 7.432], [7.416, 1.084, 10.937], [2.889, 2.609, 8.443], [0.496, 9.122, 9.604], [0.203, 4.888, 10.347], [7.649, 4.794, 9.597], [6.654, 5.325, 5.984], [1.579, 3.754, 17.086], [2.307, 5.9, 5.723], [6.117, 7.909, 5.344], [4.064, 4.602, 11.788], [0.992, 3.598, 6.917], [4.106, 4.366, 10.139], [8.722, 7.001, 5.515], [6.832, 0.477, 13.54], [6.251, 1.048, 8.491], [8.091, 9.01, 7.797], [7.472, 5.824, 12.331], [3.432, 8.661, 8.369], [1.684, 0.632, 10.716], [2.125, 1.17, 18.204], [0.709, 1.144, 8.365], [2.526, 4.398, 22.08], [4.889, 4.062, 7.497], [7.477, 7.052, 11.216], [2.571, 5.163, 8.198], [4.986, 8.916, 5.969], [0.498, 6.454, 9.966], [1.402, 10.454, 9.258], [8.974, 7.764, 11.118], [0.806, 8.001, 5.477], [0.138, 6.085, 7.142], [6.625, 2.439, 6.346], [7.894, 3.194, 12.923], [5.402, 4.089, 12.642], [6.134, 7.949, 11.52], [2.916, 3.624, 12.393], [7.177, 6.327, 9.796], [4.734, 8.705, 11.077], [2.778, 10.134, 8.362], [0.07, 7.886, 10.632], [1.266, 2.675, 8.252], [3.678, 4.028, 8.563], [6.469, 0.862, 6.866], [3.856, 6.084, 12.36], [2.092, 8.834, 12.894], [9.143, 4.684, 10.118], [7.447, 4.266, 8.126], [7.717, 10.283, 6.81], [4.834, 8.659, 7.575], [3.55, 8.438, 5.282], [6.666, 0.201, 9.821], [1.484, 5.181, 6.972], [7.299, 7.582, 7.56], [0.589, 4.776, 11.915], [7.689, 9.516, 9.289], [0.769, 2.308, 12.672], [5.354, 0.035, 5.941], [1.026, 8.125, 11.914], [2.321, 7.546, 5.904], [7.518, 6.229, 16.058], [0.501, 9.583, 20.081], [3.674, 4.331, 25.667], [6.12, 7.825, 25.714], [7.806, 0.857, 22.093], [6.439, 6.073, 23.902], [7.556, 0.825, 24.182], [10.364, 5.645, 16.318], [3.718, 6.07, 23.706], [0.176, 2.585, 19.963], [2.903, 7.91, 21.973], [8.973, 9.573, 23.705], [7.557, 4.324, 24.188], [8.927, 7.826, 25.663], [3.673, 0.826, 25.657], [2.308, 7.822, 24.184], [6.115, 0.821, 25.707], [1.411, 0.944, 20.222], [2.546, 0.794, 21.99], [10.391, 0.833, 21.779], [6.873, 7.908, 20.158], [7.811, 4.216, 21.919], [8.921, 0.827, 25.659], [7.255, 9.402, 16.314], [0.786, 7.565, 19.606], [10.221, 6.073, 25.291], [7.824, 5.979, 20.013], [2.308, 4.324, 24.188], [4.973, 9.571, 25.286], [6.438, 2.575, 23.9], [1.193, 9.574, 23.904], [9.222, 2.51, 21.569], [3.094, 10.021, 19.731], [6.118, 4.32, 25.718], [4.115, 3.204, 16.11], [8.967, 2.578, 23.706], [4.97, 6.072, 25.294], [2.305, 0.825, 24.187], [3.718, 2.581, 23.708], [6.303, 4.538, 20.024], [7.559, 7.823, 24.188], [4.103, 2.664, 21.611], [1.189, 6.073, 23.897], [5.589, 9.385, 20.619], [10.385, 4.259, 21.908], [7.814, 7.707, 22.023], [9.464, 9.517, 21.588], [8.925, 4.331, 25.664], [3.721, 9.571, 23.702], [1.188, 2.574, 23.897], [5.026, 4.478, 21.65], [2.46, 5.941, 19.91], [5.234, 6.654, 20.38], [9.356, 1.221, 14.356], [7.902, 1.896, 17.852], [2.724, 2.716, 20.196], [10.22, 9.573, 25.293], [3.71, 6.074, 21.559], [0.87, 7.821, 25.714], [0.864, 0.825, 25.716], [4.97, 2.574, 25.293], [10.338, 7.616, 21.502], [0.868, 4.321, 25.714], [8.148, 1.99, 19.934], [3.677, 7.824, 25.656], [3.852, 9.718, 21.587], [10.219, 2.574, 25.291], [9.138, 5.897, 21.58], [5.095, 0.875, 21.857], [1.267, 4.228, 20.426], [6.444, 9.572, 23.894], [8.967, 6.075, 23.706], [5.087, 4.759, 18.464], [6.407, 7.751, 16.337], [10.371, 5.636, 19.747], [3.101, 9.753, 17.756], [3.955, 6.925, 14.302], [4.967, 6.142, 16.077], [5.934, 0.223, 15.448], [1.553, 10.348, 13.181], [2.692, 2.178, 16.648], [6.984, 7.486, 18.217], [10.435, 0.395, 15.609], [9.575, 1.047, 17.147], [1.292, 4.312, 14.423], [5.341, 8.474, 14.857], [2.377, 6.074, 16.108], [9.763, 0.402, 11.896], [4.024, 0.496, 16.576], [5.975, 4.237, 16.55], [6.749, 2.136, 16.254], [2.192, 7.924, 18.177], [10.047, 7.684, 18.105], [3.673, 8.864, 12.339], [5.72, 2.561, 20.257], [0.79, 7.778, 16.24], [3.763, 6.404, 17.886], [7.62, 3.955, 18.122], [6.605, 0.736, 20.479], [1.58, 1.581, 15.328], [8.762, 5.967, 17.843], [2.145, 8.032, 14.293], [9.994, 9.173, 15.274], [8.084, 9.62, 20.177], [8.191, 1.304, 12.703], [4.547, 8.464, 17.475], [6.512, 0.624, 18.601], [1.604, 9.752, 16.602]]}, "structure_after_r2SCAN": {"cell_angstrom": [10.5, 10.5, 31.0], "elements": "Si Si O O Si O O Si O Si Si Si O O O O Si Si O O O O Si O O O O O Si O Si O O O O O Si O Si O Si O O O O O O O O O Si O Si Si Si Si O Si O O O O O Si Si O O O O O O Si O O O O O O Hf O O O O O Hf O O Hf O Hf O O Hf O O O Hf Hf O Hf Hf O O Hf O O O O Hf Hf O Hf Hf Hf O O O O Hf O O O O O O O Hf O Hf Hf O O Hf O O O O Hf Hf Hf O Hf O O O Nb O Nb Tm O Tm O Nb O Nb O O O O O O Tm O O O O O Tm Tm O Nb O Tm O O O Nb O O O", "tags": "100111101110010111010010101001011010100111000111111010001110000100111010112212212112222221111121121222211212222121211112221111112122212121211122111111111111111111111111111111111111", "positions_angstrom": [[1.557, 4.634, 15.84], [10.06, 7.42, 6.381], [2.42, 7.739, 7.519], [3.828, 8.109, 9.846], [1.496, 3.632, 12.77], [0.798, 3.602, 9.519], [6.812, 3.842, 10.62], [6.4, 3.985, 6.927], [5.371, 10.12, 10.518], [0.83, 0.706, 12.008], [6.954, 4.236, 12.182], [7.18, 6.887, 6.074], [9.618, 8.591, 7.432], [7.492, 1.153, 10.848], [2.889, 2.609, 8.443], [0.493, 9.095, 9.568], [0.2, 4.855, 10.355], [7.664, 4.749, 9.61], [6.654, 5.325, 5.984], [1.949, 3.54, 16.993], [2.307, 5.9, 5.723], [6.117, 7.909, 5.344], [4.082, 4.532, 11.712], [0.992, 3.598, 6.917], [4.189, 4.347, 10.085], [8.722, 7.001, 5.515], [6.986, 0.258, 13.334], [6.251, 1.048, 8.491], [8.091, 9.01, 7.797], [7.505, 5.79, 12.324], [3.432, 8.661, 8.369], [1.766, 0.542, 10.692], [2.375, 0.847, 17.944], [0.709, 1.144, 8.365], [2.813, 4.04, 21.751], [4.889, 4.062, 7.497], [7.506, 7.024, 11.211], [2.571, 5.163, 8.198], [4.986, 8.916, 5.969], [0.445, 6.413, 9.934], [1.398, 10.431, 9.228], [8.992, 7.756, 11.127], [0.806, 8.001, 5.477], [0.138, 6.085, 7.142], [6.625, 2.439, 6.346], [7.868, 3.13, 12.942], [5.409, 4.148, 12.664], [6.142, 7.893, 11.486], [2.987, 3.44, 12.211], [7.242, 6.297, 9.788], [4.78, 8.703, 11.041], [2.778, 10.134, 8.362], [0.072, 7.861, 10.596], [1.266, 2.675, 8.252], [3.678, 4.028, 8.563], [6.469, 0.862, 6.866], [3.734, 5.999, 12.23], [2.157, 8.735, 12.821], [9.141, 4.58, 10.181], [7.447, 4.266, 8.126], [7.717, 10.283, 6.81], [4.834, 8.659, 7.575], [3.55, 8.438, 5.282], [6.706, 0.214, 9.807], [1.484, 5.181, 6.972], [7.299, 7.582, 7.56], [0.67, 4.723, 11.902], [7.711, 9.513, 9.29], [0.776, 2.215, 12.549], [5.354, 0.035, 5.941], [1.084, 8.053, 11.839], [2.321, 7.546, 5.904], [7.852, 5.925, 15.721], [0.765, 9.246, 19.797], [3.984, 3.964, 25.345], [6.43, 7.458, 25.392], [8.108, 0.46, 21.768], [6.749, 5.706, 23.58], [7.866, 0.458, 23.86], [10.667, 5.358, 16.188], [4.028, 5.703, 23.384], [0.448, 2.234, 19.654], [3.186, 7.553, 21.664], [9.283, 9.206, 23.383], [7.867, 3.958, 23.866], [9.237, 7.459, 25.341], [3.983, 0.459, 25.335], [2.618, 7.456, 23.862], [6.424, 0.454, 25.385], [1.683, 0.598, 19.934], [2.843, 0.443, 21.692], [10.678, 0.496, 21.486], [7.14, 7.558, 19.844], [8.111, 3.847, 21.616], [9.231, 0.46, 25.337], [7.526, 9.077, 16.068], [1.035, 7.23, 19.323], [10.531, 5.706, 24.969], [8.081, 5.628, 19.721], [2.618, 3.958, 23.866], [5.283, 9.204, 24.964], [6.748, 2.208, 23.578], [1.503, 9.207, 23.582], [9.515, 2.168, 21.249], [3.361, 9.685, 19.45], [6.428, 3.953, 25.396], [4.371, 2.913, 15.77], [9.277, 2.212, 23.384], [5.28, 5.705, 24.972], [2.614, 0.458, 23.864], [4.028, 2.214, 23.386], [6.571, 4.177, 19.678], [7.869, 7.456, 23.866], [4.39, 2.317, 21.29], [1.499, 5.706, 23.575], [5.862, 9.027, 20.314], [10.686, 3.915, 21.579], [8.066, 7.345, 21.709], [9.724, 9.195, 21.263], [9.235, 3.964, 25.342], [4.031, 9.204, 23.38], [1.498, 2.207, 23.575], [5.313, 4.141, 21.311], [2.734, 5.602, 19.598], [5.452, 6.33, 19.996], [9.505, 1.035, 14.195], [8.161, 1.561, 17.562], [3.012, 2.363, 19.886], [10.53, 9.206, 24.971], [3.983, 5.716, 21.236], [1.18, 7.454, 25.392], [1.174, 0.458, 25.393], [5.28, 2.207, 24.971], [10.587, 7.275, 21.205], [1.178, 3.954, 25.392], [8.418, 1.639, 19.631], [3.987, 7.457, 25.334], [4.138, 9.366, 21.28], [10.529, 2.207, 24.969], [9.423, 5.539, 21.265], [5.384, 0.522, 21.544], [1.55, 3.878, 20.074], [6.754, 9.205, 23.572], [9.277, 5.708, 23.383], [5.35, 4.38, 18.141], [6.72, 7.415, 16.019], [10.628, 5.294, 19.434], [3.309, 9.459, 17.482], [4.079, 6.699, 14.189], [5.26, 5.859, 15.856], [6.125, -0.121, 15.245], [1.516, 10.226, 13.152], [2.977, 1.909, 16.411], [7.177, 7.077, 17.908], [10.665, 0.134, 15.334], [9.86, 0.759, 16.912], [1.52, 4.064, 14.324], [5.595, 8.178, 14.601], [2.663, 5.848, 15.894], [9.798, 0.309, 11.724], [4.219, 0.232, 16.299], [6.247, 3.91, 16.21], [7.002, 1.797, 15.982], [2.427, 7.631, 17.902], [10.244, 7.402, 17.888], [3.715, 8.884, 12.283], [5.99, 2.206, 19.943], [0.976, 7.518, 16.013], [4.11, 6.158, 17.7], [7.88, 3.621, 17.825], [6.872, 0.379, 20.165], [1.786, 1.402, 15.149], [9.011, 5.629, 17.588], [2.28, 7.874, 14.169], [10.176, 8.921, 15.044], [8.35, 9.255, 19.838], [8.283, 1.242, 12.607], [4.783, 8.229, 17.179], [6.757, 0.28, 18.292], [1.814, 9.494, 16.336]]}, "notes_on_the_results": {"known_limit": "Where our DFT code holds a lanthanide's 4f shell in the core, it uses pslibrary's PAW files with an added f projector. That projector was set by agreement with VASP, so a repeat in VASP isn't wholly independent. "}, "run_times": ["melt and quench of 2 cells with the learned potential PET-MAD, 64 runs (180 atoms): 2,581 to 5,042 s each on 4 vCPUs (AMD EPYC, Intel Xeon).", "r²SCAN relaxation in our DFT code, 128 runs (180 atoms): 157 to 736 s each on 16 vCPUs (AMD EPYC, Intel Xeon).", "HSE06 single point in our DFT code, 4 runs (180 atoms): 952 to 1,019 s each on 16 vCPUs (AMD EPYC)."]}